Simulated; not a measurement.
{"formula": "FeOCl", "space_group": "Pmmn", "property": "how the gap and the moments change with volume and pressure", "method": {"name": "a calculation under pressure, starting from the crystal as relaxed in r²SCAN+D4", "program": "our DFT code", "run_in": "r²SCAN+D4", "as_run": ["Our DFT code calculated the response to pressure, in r²SCAN+D4."], "in_general": "The crystal is held at 2% less and more volume, or 1% if its gap is narrow, with its shape and atoms relaxed, in the ground state's own method and magnetic order. The gap is that method's own, and not a hybrid's. No slope counts where the two sides differ widely, as when another band edge or spin state takes over. Our DFT code or VASP gives each cell's forces, stress, moments and levels. Our DFT code relaxes the atoms, and our own scripts do so for VASP, whose stress they correct for its cutoff. They also choose the cells and take differences."}, "notes": ["Our DFT code calculated the response to pressure, in r²SCAN+D4."], "structure": {"origin_choice": 2, "cell": {"a": 3.319, "b": 3.724, "c": 7.919}, "sites": [["Fe", "2a", 0.25, 0.25, 0.1157], ["O", "2b", 0.25, 0.75, 0.048], ["Cl", "2b", 0.25, 0.75, 0.6716]], "relaxed_in": "r²SCAN+D4", "starting_structure": "a measured one from the Crystallography Open Database"}, "values": {"gap's_slope_with_the_logarithm_of_the_volume_in_eV": 0.78, "gap's_slope_with_pressure_in_meV_per_GPa": -28.8, "least_direct_gap's_slope_with_the_logarithm_of_the_volume_in_eV": 0.73, "growth_of_the_moments_for_1%_more_volume_in_%": 0.06, "bulk_modulus_under_hydrostatic_pressure_in_GPa": 27}, "notes_on_the_results": {"notes": ["Under pressure: with 2% less and more volume (steps of 0.02 in ln V), and the shape and atoms relaxed, in the same magnetic order, the pressure changes by +0.63 and −0.45 GPa, which is a bulk modulus of 27.1 GPa. Each 1% of volume changes a by 0.07%, b by 0.08% and c by 0.85%.", "The r²SCAN+D4 gap changes by −17 meV when squeezed and by +15 meV when stretched, so dE/d ln V is 0.78 eV and dE/dP is −28.8 meV per GPa.", "The least direct gap changes by −15 meV when squeezed and by +14 meV when stretched, so its dE/d ln V is 0.73 eV and its dE/dP is −27.1 meV per GPa.", "The integral of the spin density's size, which is 1.43 μB per atom, changes by −0.13% when squeezed and by +0.10% when stretched, so d ln m/d ln V is 0.06."]}, "run_times": {"this_calculation": ["Our DFT code, r²SCAN+D4 relaxation in a fixed cell, 7 runs (12 atoms, 224 k-points, spin-polarised): from 23 s (1 step) to 79 s (6 steps) on 16 vCPUs, summing to 5.2 min.", "Our DFT code, r²SCAN+D4 single point with band energies, 3 runs (12 atoms, 224 k-points, spin-polarised): from 10 s to 20 s (both of those: bands at 63 k-points) on 16 vCPUs, summing to 44 s.", "Together these used 95 vCPU-minutes."]}}